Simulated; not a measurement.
{"formula": "SrAl2Si2O8", "space_group": "P2_1/c", "property": "refractive index and optical absorption", "method": {"name": "r²SCAN by independent particles, moved to HSE06's gap, without excitons, local fields, phonons or spin–orbit coupling", "program": "dft", "known_error": "In our tests on 54 crystals with direct gaps over 1.2 eV, it missed the refractive index measured below the gap by 3% on average, while Abbe numbers were about a quarter too high, and absorption near the edge was often only half the measured."}, "notes": ["The onsets share the error of HSE06's gap. In our tests on 19 crystals other than halides to which it gave over 6 eV, HSE06 missed the measured gap, mostly an edge of absorption, by 0.65 eV on average, and was usually too narrow.", "The remaining notes are on the crystal's structure and ground state.", "The gap in r²SCAN is typically 20 to 30% too narrow, by our tests."], "structure": {"cell": {"a": 8.347, "b": 9.39, "c": 8.904, "beta": 90.3}, "sites": [["Sr", "4e", 0.2495, 0.0882, 0.1098], ["Al", "4e", 0.0704, 0.6937, 0.0552], ["Al", "4e", 0.4313, 0.075, 0.7317], ["Si", "4e", 0.0607, 0.08, 0.7401], ["Si", "4e", 0.4438, 0.6998, 0.0607], ["O", "4e", 0.0065, 0.0745, 0.3104], ["O", "4e", 0.0565, 0.6309, 0.6241], ["O", "4e", 0.0594, 0.1905, 0.6004], ["O", "4e", 0.2402, 0.0755, 0.8127], ["O", "4e", 0.2662, 0.653, 0.0106], ["O", "4e", 0.4314, 0.1906, 0.5787], ["O", "4e", 0.446, 0.6353, 0.6203], ["O", "4e", 0.4897, 0.0928, 0.3077]], "relaxed_in": "r²SCAN", "starting_structure": "a calculated one from the Open Quantum Materials Database"}, "values": {"refractive_index_at_long_wavelengths": 1.56, "electronic_permittivity": 2.44, "refractive_index_at_589_nm": 1.57, "birefringence_at_long_wavelengths": 0.007, "birefringence_at_589_nm": 0.007, "abbe_number": 77, "onset_of_direct_absorption_at_1_per_μm_eV": 7.58, "onset_above_band_gap_eV": 0.88, "onset_of_direct_absorption_at_10_per_μm_eV": 8.34, "direct_absorption_at_589_nm_per_μm": 0, "efficiency_of_an_ideal_solar_cell_0.5_μm_thick_by_direct_absorption_percent": 0.0}, "measured": ["Measured on SrAl2(SiO4)2 (C2/c): refractive index 1.5741 (at 589 nm, least principal value, immersion).", "Measured on SrAl2Si2O8 (phase not stated): refractive index 1.582 (at 589 nm, middle principal value).", "Measured on SrAl2Si2O8 (phase not stated): refractive index 1.586 (at 589 nm, greatest principal value)."], "ground_state": {"method": "r²SCAN", "program": "dft", "energy_above_hull_meV_per_atom": 0, "magnetic_order": "none"}, "notes_on_the_results": {"notes": ["Every transition is moved up by 1.13 eV, which makes the least direct gap 6.70 eV, as in HSE06. That is also its band gap.", "The transition across r²SCAN's least direct gap, at Γ, is forbidden or nearly so: its Kane energy 2|p|²/m is under 0.01 eV. The first transition at that point whose mean Kane energy is 1 eV or more lies 1.00 eV higher.", "Direct absorption that is under 1 per μm, but can still matter in a thick piece, begins at the least direct gap of 6.70 eV.", "Some polarisation reaches 1 per μm at 7.51 eV, and at 7.94 eV all of them do, a spread of 0.44 eV. The first polarisation lies nearly perpendicular to the ab plane and the last nearly perpendicular to the bc plane, 77° apart.", "Up to 14 eV, the mean ε₂, smoothed by 0.1 eV, has a peak of 2.6 at 11.8 eV."]}, "run_times": {"this_property": ["HSE06 single point with band energies (52 atoms, 8 k-points, bands at 5 k-points): 25 s on 32 vCPUs (AMD EPYC).", "r²SCAN single point with independent-particle optics (52 atoms, 36 k-points, 325 bands, k·p interpolation between the k-points): 2.9 min on 16 vCPUs (Intel Xeon).", "r²SCAN single point with independent-particle optics (52 atoms, 36 k-points, 1 k-point for the optics, 124 empty bands): 44 s on 16 vCPUs (Intel Xeon).", "Together these used 71 vCPU-minutes."]}}